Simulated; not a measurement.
{"formula": "Hf2MnGa6", "space_group": "C2/m", "property": "Bader charges", "method": {"name": "r²SCAN, with Bader's analysis of the density", "program": "our DFT code", "known_error": "In our tests on over 100 crystals, our DFT code's and VASP's mean charges of an element differed by 0.01 e in the median, and by about 0.3 e at most, in perchlorates, where our DFT code's match a calculation with all the electrons."}, "notes": ["Sites are numbered by element in the order of the structure's list, and are given only where an element's atoms differ by 0.05 e or more.", "A Bader charge is not an oxidation state: in a salt it's usually smaller, and in an alloy it also counts how the atoms share the space.", "Our own script averages the atoms' charges, and gives any maximum of the density on a bond between two like atoms of a non-metal or metalloid to those atoms.", "Electrons between the atoms, as in an electride, count as an atom's unless the density has a maximum there.", "The values leave out spin–orbit coupling.", "The remaining notes are on the crystal's structure and ground state.", "r²SCAN can give a metal moments that are too large, or that the real one lacks, and can choose the wrong order."], "values": {"mean_charges_e": {"Hf": 1.43, "Mn": 0.14, "Ga": -0.5}, "charges_of_unlike_sites_e": {"Ga1": -0.67, "Ga2": -0.41}, "mean_basin_volumes_Å3": {"Hf": 15.7, "Mn": 13.1, "Ga": 17.6}}, "structure": {"cell": {"a": 10.341, "b": 5.367, "c": 5.487, "beta": 99.78}, "sites": [["Hf", "4i", 0.363, 0, 0.1505], ["Mn", "2a", 0, 0, 0], ["Ga", "4i", 0.1632, 0, 0.7297], ["Ga", "8j", 0.1196, 0.2629, 0.3341]], "relaxed_in": "r²SCAN", "starting_structure": "a calculated one from the Alexandria database"}, "ground_state": {"method": "r²SCAN", "program": "our DFT code", "energy_above_hull_meV_per_atom": 90, "magnetic_order": "ferromagnetic"}, "run_times": {"this_property": ["Our DFT code, r²SCAN single point with Bader charges (9 atoms, 800 k-points, spin-polarised): 1.7 min on 16 vCPUs (Intel Xeon)."]}}